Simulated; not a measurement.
{"formula": "SrCa3Te4", "space_group": "Cmmm", "property": "point defect", "of": {"defect": "Nd on Ca's site", "site": ["Ca", "2b", 0.5, 0, 0]}, "method": {"name": "r²SCAN+rVV10 supercell at one k-point, searched from several starting structures in PBEsol, corrected for its size, and set against HSE06's band edges, with the 4f electrons of Nd held in the core, as many as Nd³⁺ has", "program": "VASP 6.6.1, with our DFT code for the band edges and the permittivity, and pydefect 0.10.1 for the correction", "known_error": "This sort of defect wasn't checked systematically, but donors' levels deeper than 0.1 eV were 0.4 eV from measured ones on average, and anion vacancies' 0.6 eV; any level at which the 4f shell of Nd gains or loses an electron is missing, and so is any charge that needs one; formation energies were 0.5 eV off for Schottky and Frenkel pairs, nearly all in halides, and a like calculation of neutral oxygen vacancies was 0.8 eV off."}, "notes": ["The remaining notes are on the crystal's structure and ground state.", "The gap in r²SCAN+rVV10 is typically 20 to 30% too narrow, by our tests.", "With spin–orbit coupling a gap in r²SCAN+rVV10 is usually too narrow, so it needn't be nearer the real one than the gap without."], "caution": "Some of these results are doubtful; see the notes after them.", "structure": {"cell": {"a": 9.095, "b": 12.858, "c": 4.545}, "sites": [["Sr", "2a", 0, 0, 0], ["Ca", "2b", 0.5, 0, 0], ["Ca", "4f", 0.25, 0.25, 0.5], ["Te", "4h", 0.2586, 0, 0.5], ["Te", "4i", 0, 0.2543, 0]], "relaxed_in": "r²SCAN+rVV10", "starting_structure": "a calculated one from the Alexandria database"}, "values": {"host_band_gap_eV": 2.31, "stable_charges": [1, 0], "transition_levels": [{"charges": "+1/0", "above_valence_band_eV": 2.19, "below_conduction_band_eV": 0.13, "kind": "probably a shallow donor"}], "formation_energy_with_fermi_level_at_valence_band_top_eV": {"+1": -1.64, "0": 0.55}, "formation_energy_with_fermi_level_in_mid_gap_eV": -0.48, "growth_for_these_energies": {"favours_the_defect": "most", "chemical_potentials_from_elements_at_0_K_eV": {"Nd": -0.1, "Ca": -0.57}, "in_equilibrium_with": ["the phases into which the crystal would decompose, in its place", "solid CaTe from the Materials Project", "solid NdTe from the Materials Project"]}, "unpaired_electrons_outside_4f_shells": {"+1": 0, "0": 1}}, "ground_state": {"method": "r²SCAN+rVV10", "program": "our DFT code", "energy_above_hull_meV_per_atom": 9, "magnetic_order": "none"}, "notes_on_the_results": {"notes": ["Charges from +1 to −3 were calculated, in a supercell of 48 atoms whose images lie 12.0 Å apart. There, at one mean-value k-point, away from Γ, VASP relaxed 19 defect structures with PBEsol, and then, with r²SCAN+rVV10, the best at each charge that the defect held. A relaxation stops, often at its first step in the second functional, once it is predicted to gain under 4 meV more in the first or 8 meV in the second, and that gain is counted. One that runs out of steps may have up to 50 meV left. The size correction (after Kumagai and Oba) uses a static permittivity of 11.2. Of two sites it is on the one that is lowest at a charge of +1, by 0.01 eV in PBEsol. Its other charges were started only there, and on another site its levels may differ.", "Aligned by the mean electrostatic potential, HSE06's valence-band top lies 0.24 eV below r²SCAN+rVV10's, and its conduction-band bottom 0.16 eV above r²SCAN+rVV10's, whose gap is 1.91 eV with the supercell's settings. These values leave out spin–orbit coupling, which narrows the ground state's gap by 0.27 eV. Unless it is said below, a deep level stays put while those edges move, so its depth changes by that edge's shift.", "At a charge of 0 the electron has a wide orbital made of the band's own states, so that electron's energy is counted from the conduction-band bottom, and moves with it from r²SCAN to HSE06.", "At a charge of +1, it has 6 Te at 3.15 Å, where Ca had 6 Te at 3.16 Å. At a charge of 0, with one unpaired electron and 39% of the atoms' spin on one Nd, it has 6 Te at 3.15 Å, where Ca had 6 Te at 3.16 Å.", "These energies put the crystal 9 meV per atom above its competing phases of other formulas, which is within the functional's error, so it is taken as level with them, which narrows the chemical potentials' range or fixes them.", "The 4f electrons of Nd are held in the core, so any band edge, level or trapping that they would bring is left out. At a charge of −1 the extra electrons spread widely from each of the search's usual starting structures that settled in PBEsol, whose conduction band lies too low. So three distorted starting structures were relaxed again at a k-point where that band lies 0.60 eV higher. None gave a settled structure with those electrons localised in the gap. A DX centre isn't ruled out.", "With the Fermi level at the valence-band top, the formation energy is 3.01 eV at a charge of −1, 5.75 eV at −2 and 8.70 eV at −3. By these runs those charges are never stable, and in a larger cell the defect may not keep them.", "With the Fermi level less than 1.64 eV above the valence-band top its energy is below zero, so it would form until it had pushed the Fermi level back.", "The level (+1/0) is probably shallow, since nearly all of its depth is the correction for the cell's size. Only the nearest neighbours are listed, so longer bonds may be left out."]}, "run_times": {"this_property": ["Our DFT code, r²SCAN single point, 2 runs (8 atoms): 9 s (32 k-points) and 18 s (128 k-points) on 4 vCPUs (AMD EPYC).", "Our DFT code, r²SCAN single point with band energies, 2 runs (8 atoms, 32 k-points): 10 s (bands at 15 k-points) and 16 s (bands at 63 k-points) on 4 vCPUs (AMD EPYC).", "Our DFT code, HSE06 single point with band energies (8 atoms, 45 k-points, bands at 1 k-point): 47 s on 16 vCPUs (Intel Xeon).", "Our DFT code, r²SCAN single point with band energies (8 atoms, 105 k-points, bands at 4 k-points): 10 s on 4 vCPUs (Intel Xeon).", "Our DFT code, r²SCAN DFPT Γ-point phonons, permittivity and Born charges with their ground state (8 atoms, 54 k-points, further k-points of its own for the field's response): 1.9 min on 16 vCPUs (Intel Xeon).", "pydefect, finite-size charge corrections, 24 runs: 1 to 3 s each on 4 vCPUs, summing to 43 s.", "Its runs, timed or not, include those on the perfect crystal, and any on an element, but not those behind its hull of competing phases."]}}